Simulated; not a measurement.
{"formula": "CaMg14CoO16", "space_group": "P4/mmm", "property": "refractive index and optical absorption", "method": {"name": "r²SCAN+U by independent particles, moved to HSE06's gap, without excitons, local fields, phonons or spin–orbit coupling", "program": "dft", "known_error": "We have no test on magnets, and in our tests on 54 other crystals with direct gaps over 1.2 eV, it missed the refractive index measured below the gap by 3% on average."}, "notes": ["In a magnet one shift for all transitions is crude, and those within an ion's own shell, which colour many such crystals, are missing. Its magnetic order, with its orbitals, has less symmetry than the given structure, and so adds to any difference between polarisations. Domains, or warmth, would average that part out.", "The onsets share the error of HSE06's gap. In our tests on 44 magnetic insulators of 3d metals, HSE06 missed the measured gap, mostly an edge of absorption, by 0.7 eV on average, and was usually too wide.", "The remaining notes are on the crystal's structure and ground state.", "In our tests on oxides, the gap in r²SCAN with a U missed measured ones by 0.5 eV on average, and was about as often too wide as too narrow.", "r²SCAN+U can choose the wrong magnetic order, or give one to a crystal that really has none."], "structure": {"cell": {"a": 8.498, "c": 4.273}, "sites": [["Ca", "1a", 0, 0, 0], ["Mg", "2f", 0, 0.5, 0], ["Mg", "4j", 0.2535, 0.2535, 0], ["Mg", "4m", 0.256, 0, 0.5], ["Mg", "4o", 0.2509, 0.5, 0.5], ["Co", "1c", 0.5, 0.5, 0], ["O", "1b", 0, 0, 0.5], ["O", "1d", 0.5, 0.5, 0.5], ["O", "2e", 0, 0.5, 0.5], ["O", "4k", 0.2505, 0.2505, 0.5], ["O", "4l", 0.2636, 0, 0], ["O", "4n", 0.2496, 0.5, 0]], "relaxed_in": "r²SCAN+U (U = 2.3 eV on Co)", "starting_structure": "a calculated one from the Materials Project"}, "values": {"refractive_index_at_long_wavelengths": 1.73, "electronic_permittivity": 2.99, "refractive_index_at_589_nm": 1.75, "refractive_index_at_589_nm_by_polarisation": {"across c": 1.74, "along c": 1.76}, "birefringence_at_long_wavelengths": 0.011, "birefringence_at_589_nm": 0.013, "abbe_number": 58, "onset_of_direct_absorption_at_1_per_μm_eV": 5.67, "onset_above_band_gap_eV": 1.14, "onset_of_direct_absorption_at_10_per_μm_eV": 6.06, "direct_absorption_at_589_nm_per_μm": 0, "efficiency_of_an_ideal_solar_cell_0.5_μm_thick_by_direct_absorption_percent": 0.0}, "ground_state": {"method": "r²SCAN+U", "program": "dft", "energy_above_hull_meV_per_atom": 37, "magnetic_order": "antiferromagnetic"}, "notes_on_the_results": {"notes": ["Every transition is moved up by 0.98 eV, which makes the least direct gap 4.56 eV, as in HSE06. The band gap in HSE06 is 4.53 eV, and without phonons nothing is absorbed between the two. The calculated cell, of 64 atoms, is nearly 32 copies of a smaller one, whose bands it folds together, so the least direct gap here may be an indirect gap of that smaller cell.", "The transition across r²SCAN+U's least direct gap is forbidden or nearly so: its Kane energy 2|p|²/m is under 0.01 eV. The first transition at that point whose mean Kane energy is 1 eV or more lies 2.90 eV higher.", "Direct absorption that is under 1 per μm, but can still matter in a thick piece, begins at the least direct gap of 4.56 eV.", "Some polarisation reaches 1 per μm at 5.53 eV, and at 5.84 eV all of them do, a spread of 0.31 eV. By axis, it is first reached at 5.58 eV across c and 5.66 eV along c. In between, the strongest absorption falls back to 1.8 per μm, at 5.75 eV.", "Up to 12 eV, the mean ε₂, smoothed by 0.1 eV, has peaks of 0.56 at 6.2 eV and 4.0 at 10.4 eV."]}, "run_times": {"this_property": ["HSE06 single point with band energies (64 atoms, 12 k-points, bands at 5 k-points, spin-polarised): 70 s on 32 vCPUs (AMD EPYC).", "r²SCAN+U single point with independent-particle optics (64 atoms, 54 k-points, 435 bands, k·p interpolation between the k-points, spin-polarised): 5.2 min on 16 vCPUs (Intel Xeon).", "r²SCAN+U single point with independent-particle optics (64 atoms, 54 k-points, 1 k-point for the optics, 116 empty bands, spin-polarised): 2.2 min on 16 vCPUs (Intel Xeon).", "Together these used 2.6 vCPU-hours."]}}